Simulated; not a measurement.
{"title": "Sn dissolved in HfN", "series": ["Guests in HfN, between the sites", "Guests in HfN, on the Hf site", "Guests in HfN, on the N site", "Sn in conducting nitrides, between the sites", "Sn in conducting nitrides, on a metal's site", "Sn in conducting nitrides, on a non-metal's site"], "method": "Plane-wave PAW DFT in our DFT code, in a neutral periodic cell of the ideal crystal, of fixed size, at 0 K, with no zero-point energy or spin–orbit coupling. The learned potentials PET-MAD-S 1.6 and PET-OMat-S 1.0 proposed starting structures, and give none of the values. r²SCAN relaxed them with quicker settings: a 2×2×2 k-mesh, a smearing of 0.2 eV, coarser grids, larger cores for a host's late metals, and plane waves that fade out around 390 eV. r²SCAN's energies are single points at those structures, on a 6×6×6 mesh (interpolated from a coarser one) with that cutoff at 510 eV and a search for lower electronic and magnetic states, and are extrapolated from a smearing of 0.1 eV to none. PBEsol, RPBE and optB86b-vdW gave single points on the coarse mesh, with spin only where r²SCAN has moments and with those structures stretched to each one's own lattice, and take r²SCAN's correction for the mesh.", "definitions": "A solution energy is that of putting one guest atom in the crystal, and is positive where that costs energy. The guest comes from white (β) Sn. A removed host atom goes to a reservoir at either of two limits. Each is where the host meets that pure element (hexagonal close-packed Hf; N₂ gas) or, if that comes first, where the other element's vacancies cost nothing. Each method has its own limits, which are named as in r²SCAN. These are outer bounds, which ignore antisites, the host's other compounds and any that the guest would form. A relaxation volume is by how much the defect would swell a free crystal, from the cell's pressure. The strain energy is roughly what that swelling would take off the solution energy, and hasn't been taken off. A route's highest saddle includes the making of any vacancy, and so is its activation energy in equilibrium, along its easiest direction. Routes and sites that aren't listed aren't compared, and may be lower.", "known_errors": "These solution energies haven't been checked against measurements. Interstitials' barriers in compounds haven't been checked against measurements. In compounds, activation energies were on average 51% off the measured ones, and 9 of 10 were too high. That misses our mark for the values. In tests, a final mesh 1.6 times as dense moved 9 solution energies by 0.03 eV on average (0.9% of their size, and 0.06 eV at most). Cells of twice the size moved 15 solution energies by 0.05 eV on average (1.4% of their size, and 0.19 eV at most). VASP in our DFT code's place moved 9 solution energies by 0.01 eV on average (0.3% of their size, and 0.03 eV at most).", "host": {"name": "HfN", "structure": "rock salt", "space_group": "Fm-3m (225)", "r²SCAN lattice constants, Å": [4.526, 4.526, 4.526], "r²SCAN bulk modulus, GPa": 282, "supercell": "128 sites, at least 12.8 Å from their images", "formation energy, eV per atom": {"r²SCAN": -1.88, "PBEsol": -1.88, "RPBE": -1.46, "optB86b-vdW": -1.88}, "r²SCAN mean Bader charges, e": {"Hf": 2.02, "N": -2.02}, "r²SCAN chemical potentials, in eV from the pure elements'": {"Hf-rich (where N vacancies cost nothing)": {"Hf": -0.43, "N": -3.33}, "N-rich (where Hf vacancies cost nothing)": {"Hf": -1.31, "N": -2.44}}}, "sites": {"on the Hf site": {"solution energy, eV": {"against pure Hf": {"r²SCAN": 6.62, "PBEsol": 6.47, "RPBE": 6.1, "optB86b-vdW": 6.45}, "Hf-rich (where N vacancies cost nothing)": {"r²SCAN": 6.19, "PBEsol": 6.13, "RPBE": 5.73, "optB86b-vdW": 6.13}, "N-rich (where Hf vacancies cost nothing)": {"r²SCAN": 5.3, "PBEsol": 4.23, "RPBE": 4.97, "optB86b-vdW": 4.47}}, "agreement": "r²SCAN, PBEsol, RPBE and optB86b-vdW put its value against pure Hf from 6.10 to 6.62 eV, a spread of 8% of r²SCAN's value.", "in r²SCAN": {"guest's nearest atoms' distances, Å": {"N": [2.27, 2.27, 2.27, 2.27, 2.27, 2.27]}, "guest's Bader charge, e": 1.72, "guest's Bader volume, Å³": 12.0, "guest's moment, μB": 0.0, "relaxation volume, Å³": 4.6, "those distances in the perfect crystal, Å": {"N": [2.26, 2.26, 2.26, 2.26, 2.26, 2.26]}, "guest's distance from the site, Å": 0.0, "largest move of a host atom, Å": 0.05, "strain energy of the fixed cell, eV": 0.01, "atoms around the guest (x y z from it, Å)": "N -0.01 0.00 -2.27; N -0.01 -2.27 -0.01; N -2.27 0.00 -0.01; N 2.27 0.01 0.01; N 0.01 0.01 2.27; N 0.01 2.27 0.01; Hf 2.29 0.00 -2.29; Hf 2.29 -2.29 0.00; Hf 0.00 -2.29 2.29; Hf 0.00 2.29 -2.29; Hf -2.29 0.00 2.29; Hf -2.29 2.29 0.00; Hf 0.00 -2.29 -2.29; Hf -2.29 0.00 -2.29; Hf -2.29 -2.29 0.00; Hf 2.29 0.00 2.29; Hf 2.29 2.29 0.00; Hf 0.00 2.29 2.29"}}, "on the N site": {"solution energy, eV": {"against pure N": {"r²SCAN": 10.96, "PBEsol": 10.82, "RPBE": 9.85, "optB86b-vdW": 10.75}, "Hf-rich (where N vacancies cost nothing)": {"r²SCAN": 7.64, "PBEsol": 7.42, "RPBE": 7.31, "optB86b-vdW": 7.31}, "N-rich (where Hf vacancies cost nothing)": {"r²SCAN": 8.52, "PBEsol": 9.32, "RPBE": 8.08, "optB86b-vdW": 8.97}}, "agreement": "r²SCAN, PBEsol, RPBE and optB86b-vdW put its value against pure N from 9.85 to 10.96 eV, a spread of 10% of r²SCAN's value.", "in r²SCAN": {"guest's nearest atoms' distances, Å": {"Hf": [2.52, 2.52, 2.52, 2.52, 2.52, 2.52], "N": [3.26, 3.26, 3.26, 3.26, 3.26, 3.26, 3.26, 3.26, 3.26, 3.26, 3.26, 3.26]}, "guest's Bader charge, e": -1.51, "guest's Bader volume, Å³": 21.4, "guest's moment, μB": 0.0, "relaxation volume, Å³": 23.3, "those distances in the perfect crystal, Å": {"Hf": [2.26, 2.26, 2.26, 2.26, 2.26, 2.26]}, "guest's distance from the site, Å": 0.0, "largest move of a host atom, Å": 0.26, "strain energy of the fixed cell, eV": 0.32, "atoms around the guest (x y z from it, Å)": "Hf 0.00 2.52 0.00; Hf -2.52 0.00 0.00; Hf 0.00 0.00 -2.52; Hf 2.52 0.00 0.00; Hf 0.00 -2.52 0.00; Hf 0.00 0.00 2.52; N -2.30 0.00 -2.30; N 2.30 2.30 0.00; N -0.01 2.30 2.30; N -2.30 -2.30 0.00; N 0.01 -2.31 -2.30; N 2.31 -0.01 2.30; N 0.00 2.31 -2.31; N -2.31 2.31 0.00; N 2.31 0.00 -2.31; N -2.31 0.00 2.31; N 0.00 -2.31 2.31; N 2.31 -2.31 0.00"}}, "added, as an interstitial": {"solution energy, eV": {"r²SCAN": 13.15, "PBEsol": 13.19, "RPBE": 12.47, "optB86b-vdW": 12.97}, "agreement": "r²SCAN, PBEsol, RPBE and optB86b-vdW put it from 12.47 to 13.19 eV, a spread of 5% of r²SCAN's value.", "in r²SCAN": {"form": "The guest is on a site of N, 0.24 Å from its centre. An atom of N lies off the sites, 2.03 Å from the guest.", "guest's nearest atoms' distances, Å": {"N": [2.03], "Hf": [2.49, 2.49, 2.49, 2.62, 2.62, 2.62]}, "guest's Bader charge, e": -0.72, "guest's Bader volume, Å³": 18.9, "guest's moment, μB": 0.0, "relaxation volume, Å³": 33.0, "atoms around the guest (x y z from it, Å)": "N -1.16 1.17 1.17; Hf -0.20 0.23 -2.47; Hf -0.20 -2.47 0.23; Hf 2.48 0.21 0.21; Hf -2.61 0.12 0.12; Hf -0.11 2.61 0.13; Hf -0.11 0.14 2.62; N -0.14 -2.16 -2.16; N 2.17 -2.16 0.15; N 2.17 0.15 -2.16; N -2.46 0.15 -2.16; N -2.46 -2.16 0.15; N -0.13 -2.15 2.48; N -0.13 2.48 -2.16; N 2.17 0.14 2.47; N 2.17 2.47 0.14", "strain energy of the fixed cell, eV": 0.65}}}, "compared": {"Hf-rich (where N vacancies cost nothing)": {"lowest of these sites": {"r²SCAN": "Hf site", "PBEsol": "Hf site", "RPBE": "Hf site", "optB86b-vdW": "Hf site"}, "each route's highest saddle over the guest on its lowest site, eV": {"as an interstitial": {"r²SCAN": 10.17, "PBEsol": 10.32, "RPBE": 9.68, "optB86b-vdW": 10.03}, "by Hf vacancies": {"r²SCAN": 4.5, "PBEsol": 5.91, "RPBE": 4.09, "optB86b-vdW": 5.45}, "by N vacancies": {"r²SCAN": 4.18, "PBEsol": 4.21, "RPBE": 4.06, "optB86b-vdW": 4.01}}, "lowest of these routes": {"r²SCAN": "by N vacancies", "PBEsol": "by N vacancies", "RPBE": "by N vacancies", "optB86b-vdW": "by N vacancies"}}, "N-rich (where Hf vacancies cost nothing)": {"lowest of these sites": {"r²SCAN": "Hf site", "PBEsol": "Hf site", "RPBE": "Hf site", "optB86b-vdW": "Hf site"}, "each route's highest saddle over the guest on its lowest site, or in a pair with a vacancy where that lies lower, eV": {"as an interstitial": {"r²SCAN": 11.26, "PBEsol": 12.43, "RPBE": 10.58, "optB86b-vdW": 11.86}, "by Hf vacancies": {"r²SCAN": 3.82, "PBEsol": 4.22, "RPBE": 3.46, "optB86b-vdW": 3.96}, "by N vacancies": {"r²SCAN": 7.05, "PBEsol": 10.11, "RPBE": 6.49, "optB86b-vdW": 9.16}}, "such a pair's depth under the lowest site, with its vacancy paid for and with no clusters, eV": {"on Hf sites": {"r²SCAN": 0.21, "PBEsol": 0.21, "RPBE": 0.13, "optB86b-vdW": 0.17}}, "lowest of these routes": {"r²SCAN": "by Hf vacancies", "PBEsol": "by Hf vacancies", "RPBE": "by Hf vacancies", "optB86b-vdW": "by Hf vacancies"}}}, "run_times": ["r²SCAN relaxation of the perfect supercell, in our DFT code (128 atoms): 129 s on 16 vCPUs (AMD EPYC).", "r²SCAN single points at the full cutoff, on the fine mesh with a search for lower electronic states, and on the coarse mesh, in our DFT code, 7 runs (128 to 129 atoms): 49 to 66 s each on one H100.", "single points in PBEsol, RPBE, optB86b-vdW, in our DFT code, 3 runs (128 atoms): 206 to 1,147 s each on 8 vCPUs (AMD EPYC, Intel Xeon).", "relaxations of a reference crystal or molecule in each functional, in our DFT code, 8 runs (2 to 4 atoms): 8 to 29 s each on 8 vCPUs (AMD EPYC).", "a search for single sites' forms with the learned potential PET-OMat-S 1.0, which only proposes structures, 2 runs (128 atoms): 72 to 105 s each on 4 vCPUs (AMD EPYC).", "r²SCAN relaxations of one site, in our DFT code, 2 runs (128 atoms): 371 to 528 s each on 8 vCPUs (Intel Xeon).", "r²SCAN single points at the full cutoff, on the fine mesh with a search for lower electronic states, and on the coarse mesh, in our DFT code (128 atoms): 1,476 s on 32 vCPUs (AMD EPYC 9755).", "a search for forms and paths with the learned potential PET-OMat-S 1.0, which only proposes structures (129 atoms): 1,310 s on 8 vCPUs (Intel Xeon).", "a stretch of the search for the lowest path, which is many r²SCAN relaxations and elastic bands, in our DFT code, 12 runs (129 atoms): 7 to 3,825 s each on 16 vCPUs (AMD EPYC, Intel Xeon).", "a search for forms and paths with the learned potential PET-MAD-S 1.6, which only proposes structures (129 atoms): 9,178 s on 8 vCPUs (AMD EPYC).", "a stretch of the search for the lowest path, which is many r²SCAN relaxations and elastic bands, in our DFT code (129 atoms): 282 s on one H100.", "single points in PBEsol, RPBE, optB86b-vdW, in our DFT code (129 atoms): 35 s on one H100."]}